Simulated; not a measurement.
{"material": "amorphous Sb₂₁Se₇₉", "family": "selector and phase-change alloys", "design": {"base": "Se", "second": "Sb", "second_percent": 21, "third": null, "third_percent": 0, "fourth": null, "fourth_percent": 0}, "nominal_atomic_percent": {"Sb": 21.0, "Se": 79.0}, "method": "One cell of this glass, which learned potentials quenched from the melt and DFT then relaxed. One cell's values scatter about the glass's. The melts were cooled under a load, which was chosen to bring six trial glasses near their measured densities. So fast a quench leaves more disorder than a real glass has, and the composition may really crystallise or unmix. VASP then calculated the cells in r²SCAN+rVV10 at one k-point, without spin. A cell counts as relaxed if no force is over 0.15 eV/Å. A learned potential proposes how the ions follow a strain or a field, and directions in which it slides are pinned. That can leave one cell's modulus a fifth too high. The moduli are Voigt's averages, an upper bound. Neighbours are counted within 0.4 Å of the sum of their covalent radii but not across four-membered rings, and their means are over the atoms. The mean bond length averages each kind of bond's median. The formation energy is from the elements' crystals and molecules, whose runs had their own cutoff and k-meshes, with no correction. The electrons' responses are plain r²SCAN's. The spectrum is of independent electrons on a finer mesh, with the empty bands raised by HSE06's shift. Tauc's line is fitted where α is 100,000 to 400,000 per cm. The index is at 1550 nm, from that spectrum alone. The index leaves out the defects' absorption, below the Tauc gap or under 0.25 eV in r²SCAN. A nearly gapless cell's index can be a fifth from the others'.", "check_against_measurements": {"summary": "Against measurements on chalcogenide films and glasses, this method's mean error, and its root-mean-square error in a change, were: density 3% low and 4% (32 cases, and 1 with no value); Young's modulus 14% low and 20% (32 cases); index 7% high and 11% (18 cases); dielectric constant κ 4% high and 24% (8 cases, and 2 with no value); Tauc gap 22% low and 29% (27 cases). Over amorphous materials of all sorts, they were 1% high and 2% for 50 bond lengths, and 1% high and 13% for 53 coordination numbers. Between like materials the Tauc gap did no better than predicting no change. There were too few cases to judge dielectric constant κ. No formation energy or thermal conductivity was compared.", "properties": {"density": {"bar": "met", "least_change_taken_as_resolved": "10%"}, "Young's modulus": {"bar": "missed, with an error in a change of 20%, against a bar of 13% and 44% for predicting no change", "least_change_taken_as_resolved": "22%"}, "refractive index": {"bar": "missed, with an error in a change of 11%, against a bar of 3.5% and 22% for predicting no change", "least_change_taken_as_resolved": "13%"}, "mean bond length": {"bar": "missed, with an error in a change of 2.7% among films, against a bar of 2% and 22% for predicting no change", "least_change_taken_as_resolved": "4%"}, "mean coordination number": {"bar": "missed, with an error in a change of 13% (15% among films), against a bar of 10% and 69% for predicting no change", "least_change_taken_as_resolved": "17%"}}, "failed": {"Tauc gap, between like materials": "an error in a change of 29%, against a bar of 9% and 24% for predicting no change"}}, "atoms_in_the_cell": {"Sb": 22, "Se": 81}, "density_g_per_cm3": 4.873, "youngs_modulus_gpa": 16.96, "mean_bond_length_angstrom": 2.536, "formation_energy_ev_per_atom": -0.037, "bulk_modulus_gpa": 15.58, "shear_modulus_gpa": 6.431, "failures": [], "structure_from_the_learned_potential": {"cubic_cell_side_angstrom": 14.458, "positions_angstrom": {"Sb": [[12.086, 13.672, 7.769], [9.455, 4.635, 2.118], [3.267, 13.807, 10.58], [11.791, 5.351, 10.607], [10.407, 7.602, 13.372], [10.318, 12.263, 2.568], [2.649, 0.593, 6.93], [6.642, 9.046, 6.923], [2.913, 7.383, 14.348], [12.468, 0.124, 11.396], [9.403, 7.253, 4.827], [5.039, 13.644, 3.937], [12.395, 2.217, 4.521], [14.275, 0.107, 1.836], [7.161, 1.776, 0.686], [8.405, 4.376, 11.943], [9.01, 1.841, 3.931], [3.511, 3.177, 11.666], [4.584, 5.235, 2.385], [5.857, 5.349, 7.436], [12.96, 10.46, 10.174], [12.995, 10.999, 14.418]], "Se": [[12.806, 5.644, 7.724], [3.539, 10.485, 5.707], [8.633, 12.737, 13.662], [3.903, 14.062, 1.556], [7.526, 9.313, 0.173], [0.243, 3.492, 12.857], [7.72, 12.869, 6.016], [4.683, 1.174, 12.906], [7.808, 5.376, 4.06], [8.76, 1.772, 12.26], [6.483, 13.204, 0.243], [8.465, 7.281, 7.347], [13.499, 13.804, 4.388], [2.122, 4.989, 3.272], [12.208, 13.485, 0.663], [1.933, 2.619, 3.631], [1.284, 10.717, 5.26], [13.312, 5.471, 1.295], [8.108, 3.205, 6.306], [12.401, 7.952, 7.38], [7.45, 4.464, 0.451], [10.955, 7.784, 10.662], [3.579, 4.035, 7.037], [11.017, 1.663, 12.991], [5.139, 1.488, 6.443], [13.022, 2.333, 10.051], [4.797, 7.345, 6.217], [7.772, 9.07, 3.927], [10.756, 4.97, 13.182], [4.215, 5.098, 14.25], [6.519, 1.966, 3.265], [0.411, 2.628, 5.419], [4.795, 11.018, 3.766], [11.822, 4.793, 4.442], [10.322, 7.004, 1.785], [0.598, 7.057, 10.339], [9.634, 4.364, 9.566], [8.038, 12.174, 9.98], [14.065, 7.686, 1.411], [5.399, 5.871, 9.973], [5.83, 11.328, 9.515], [7.73, 7.49, 13.191], [12.427, 11.754, 4.12], [3.838, 1.909, 1.113], [13.635, 8.424, 13.682], [13.495, 1.48, 7.927], [2.433, 13.871, 4.653], [0.244, 12.047, 12.586], [10.468, 14.191, 9.679], [3.291, 12.876, 8.157], [9.517, 0.975, 1.418], [13.037, 8.25, 5.128], [10.939, 4.641, 6.629], [1.375, 4.957, 9.69], [8.365, 1.741, 8.075], [2.257, 10.613, 0.79], [2.77, 9.743, 11.609], [4.538, 8.761, 12.799], [2.234, 1.657, 9.997], [4.059, 7.787, 2.208], [0.879, 8.352, 5.016], [5.7, 0.193, 10.872], [9.283, 10.697, 4.685], [7.076, 12.301, 2.31], [10.844, 10.088, 1.236], [2.338, 8.538, 9.68], [7.953, 10.731, 12.721], [0.311, 10.978, 2.043], [14.043, 12.651, 9.17], [2.209, 12.466, 13.797], [6.104, 9.01, 9.549], [11.119, 10.764, 8.212], [9.568, 14.13, 5.381], [12.821, 2.283, 2.013], [14.361, 1.215, 13.371], [0.861, 4.468, 0.446], [11.516, 11.38, 12.107], [6.618, 0.098, 7.645], [9.06, 10.163, 9.109], [5.812, 3.544, 10.35], [1.852, 5.534, 7.421]]}}, "structure_relaxed_by_dft": {"cubic_cell_side_angstrom": 14.569, "positions_angstrom": {"Sb": [[12.26, 13.801, 7.909], [9.468, 4.6, 2.244], [3.226, 14.052, 10.724], [11.852, 5.42, 10.721], [10.379, 7.625, 13.5], [10.51, 12.311, 2.635], [2.775, 0.705, 6.995], [6.618, 9.151, 6.856], [2.744, 7.213, 14.408], [12.566, 0.311, 11.528], [9.478, 7.287, 4.887], [5.06, 13.643, 4.013], [12.47, 2.192, 4.563], [14.379, 0.124, 1.814], [7.156, 1.781, 0.866], [8.433, 4.41, 11.991], [9.144, 1.777, 4.01], [3.696, 3.326, 11.729], [4.501, 5.488, 2.57], [6.007, 5.416, 7.289], [12.925, 10.472, 10.351], [13.091, 11.041, 14.446]], "Se": [[12.921, 5.716, 7.801], [3.449, 10.654, 5.878], [8.682, 12.929, 13.735], [4.056, 14.242, 1.57], [7.678, 9.506, 0.213], [0.429, 3.425, 13.013], [7.989, 12.827, 6.06], [4.798, 1.264, 12.952], [7.828, 5.458, 4.12], [8.767, 1.799, 12.359], [6.478, 13.312, 0.274], [8.42, 7.33, 7.367], [13.696, 13.897, 4.43], [2.022, 5.092, 3.365], [12.34, 13.536, 0.684], [1.936, 2.718, 3.75], [1.209, 10.773, 5.306], [13.381, 5.498, 1.234], [8.205, 3.229, 6.46], [12.426, 8.004, 7.418], [7.516, 4.403, 0.513], [10.918, 7.801, 10.754], [3.711, 3.99, 7.085], [10.952, 1.592, 13.195], [5.338, 1.36, 6.525], [13.234, 2.452, 10.113], [4.817, 7.407, 6.134], [7.928, 9.133, 3.889], [10.771, 5.002, 13.256], [4.335, 5.123, 14.543], [6.644, 2.007, 3.44], [0.391, 2.614, 5.494], [4.683, 11.029, 3.89], [11.903, 4.778, 4.475], [10.419, 6.899, 1.766], [0.564, 7.317, 10.112], [9.726, 4.329, 9.663], [8.101, 12.302, 9.983], [14.137, 7.706, 1.345], [5.719, 5.882, 9.87], [5.907, 11.599, 9.256], [7.705, 7.623, 13.377], [12.608, 11.846, 4.202], [4.019, 1.971, 1.224], [13.705, 8.475, 13.72], [13.799, 1.426, 8.082], [2.514, 14.083, 4.7], [0.295, 12.107, 12.662], [10.622, 14.407, 9.763], [3.122, 13.085, 8.308], [9.544, 0.938, 1.522], [13.057, 8.283, 5.143], [11.075, 4.685, 6.704], [1.473, 5.207, 9.67], [8.514, 1.763, 8.195], [2.263, 10.66, 0.745], [2.856, 9.789, 11.734], [4.422, 8.323, 12.705], [2.349, 1.851, 10.082], [3.772, 7.942, 2.173], [0.775, 8.418, 4.938], [5.708, 0.208, 10.975], [9.391, 10.775, 4.749], [7.026, 12.183, 2.213], [11.013, 10.14, 1.296], [2.288, 8.872, 9.674], [7.824, 10.961, 12.879], [0.306, 11.006, 1.948], [14.119, 12.6, 9.328], [2.176, 12.594, 13.959], [5.928, 9.264, 9.414], [11.184, 10.864, 8.355], [9.77, 14.207, 5.469], [12.908, 2.266, 2.054], [0.092, 1.139, 13.503], [0.86, 4.424, 0.537], [11.485, 11.457, 12.276], [6.801, 14.549, 7.729], [9.071, 10.276, 9.091], [5.947, 3.542, 10.266], [1.93, 5.43, 7.325]]}}, "run_times": ["melt and quench on a learned NEP in LAMMPS, and an anneal on PET-MAD-S 1.6, 6 runs (97 to 104 atoms): 848 to 948 s each on 4 vCPUs (AMD EPYC).", "r²SCAN+rVV10 relaxation in VASP, 6 runs (97 to 104 atoms): 499 to 1,748 s each on 16 vCPUs (AMD EPYC, Intel Xeon).", "r²SCAN response to a field in VASP, with no result, 2 runs: 152 to 166 s each on 16 vCPUs (AMD EPYC).", "r²SCAN+rVV10 elastic constants in VASP, 6 runs (97 to 104 atoms): 696 to 1,160 s each on 16 vCPUs (AMD EPYC, Intel Xeon).", "HSE06 levels in VASP, 4 runs (97 to 104 atoms): 162 to 494 s each on 16 vCPUs (AMD EPYC, Intel Xeon).", "r²SCAN optical spectrum in VASP, 4 runs (97 to 104 atoms): 434 to 645 s each on 16 vCPUs (AMD EPYC, Intel Xeon).", "r²SCAN response to a field in VASP, 2 runs (97 to 103 atoms): 1,731 to 2,239 s each on 16 vCPUs (Intel Xeon).", "r²SCAN+rVV10 force constants in VASP, 2 runs (97 to 103 atoms): 519 to 760 s each on 16 vCPUs (AMD EPYC)."]}